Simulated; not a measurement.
{"subject": "Segregation of S in place of Si to the coincidence interface of C54 TiSi2(001) with N-terminated TiN(111)", "series": ["Guests in place of Si at the coincidence interface of C54 TiSi2(001) with N-terminated TiN(111), in which the guest changes", "S in place of Si at the interfaces of TiSi2 (C54), in which the other material or the faces that meet changes"], "method": "Plane-wave PAW r²SCAN, at a cutoff of 510 eV, with no spin–orbit coupling, zero-point energy or entropy. The periodic cell has 253 sites and one guest for every 1.38 nm² of the interface, 12.6 Å from its images. Its size is fixed, and its second interface, whose atoms are held, is 11.9 Å away across the TiSi2. The learned potential PET-MAD proposed forms at the interface from 114 starts. r²SCAN relaxed 12 of those forms, mostly the likeliest to be lowest. The perfect crystal, in a cell of 96 sites, was searched likewise. Throughout, the perfect crystal included, the guest replaces one Si atom. It may prefer another sort of site, which isn't compared here. A guest beside a vacancy wasn't tried, and a large one may lie lower there. Nor was it tried on the sites of the TiN or inside that, where it may lie lower. Relaxations ran to 0.015 eV/Å, looser than the program's default, on 4 k-points with a Gaussian smearing of 0.25 eV. Each energy is a single point on 21 k-points, at a smearing of 0.15 eV, with a search for lower electronic states, extrapolated to no smearing. In those the program solves a few k-points and interpolates to the rest, which isn't its default, and the search's trials take a coarser mesh. The other cells' meshes are about as dense. The other methods are such single points on r²SCAN's lowest structures, scaled to their own volume of TiSi2: PBEsol (480 eV, lengths × 0.996) and RPBE (480 eV, lengths × 1.0114). Neighbours are an element's atoms up to 1.25 times as far as its nearest. A segregation energy is a form's energy less that of the guest's lowest form in the perfect crystal, so a negative one means that the interface binds it. Whether the guest would dissolve or precipitate isn't tested.", "known_errors": "In our tests on 6 cases at interfaces, twice the area moved the lowest segregation energy by 0.04 eV on average (8% of the mean size, and at most 0.11 eV), and the change in the work of separation by 0.07 eV on average (8% of the mean size, and at most 0.18 eV). Harder searches on other potentials found a form over 0.05 eV lower, in the bulk or at the interface, in none of 20 random cases, and on the faces in 4 of 20. None of those tests had a compound wire or SiO2. ", "lab_check": "Too few measurements could be compared to pass or fail our segregation energies at interfaces. Against the only one, a loosely measured enthalpy at Al's interface with Al₂O₃, r²SCAN bound the guest too weakly, by 57% of the measured size.", "clean_interface": {"method": "r²SCAN", "surface_cells_of_wire_and_partner": [7, 19], "angle_between_their_shortest_lattice_vectors_deg": 4.2, "wire_strain_percent": 0, "partner_principal_strains_percent": [-3.1, -3.6], "wire_thickness_A": 11.9, "partner_thickness_A": 9.1, "wire_atoms_in_a_full_layer": 21, "wire_atoms_added_at_the_interface": -6, "wires_outer_layers": [{"atoms": 15, "spacing_from_the_partners_first_layer_A": 1.25}], "pairs_across_the_interface": {"Si-N": {"shortest_A": 1.71, "within_2.18_A": {"pairs_per_nm2": 8.7, "mean_A": 1.79}}, "Si-Ti": {"shortest_A": 2.63, "within_3.25_A": {"pairs_per_nm2": 7.3, "mean_A": 2.9}}, "Ti-N": {"shortest_A": 1.96, "within_2.77_A": {"pairs_per_nm2": 17.4, "mean_A": 2.04}}, "Ti-Ti": {"shortest_A": 2.81, "within_3.84_A": {"pairs_per_nm2": 17.4, "mean_A": 2.94}}}, "parted_face": "The faces keep the interface's own arrangement or number of atoms, so they aren't both perfect.", "work_of_adhesion_against_a_perfect_face_J_m2": 3.46, "work_of_parting_one_layer_within_the_wire_J_m2": 2.88, "doubts": ["Some of these results are doubtful; see the notes after them."], "found_by": "learned potentials' searches over translations and the number of the wire's formula units, with the lowest forms relaxed in r²SCAN. The orientation and termination were chosen, and the interface was kept sharp.", "antisites": "The clean interface already has Ti on a site of the crystal's Si (0.5 Å from the plane) and Si on sites of the crystal's Ti (2.7 to 3.0 Å from the plane). Sites here are named by their atoms in the clean cell. So a guest or vacancy in such an atom's place is really on the other sublattice, and its binding includes that antisite's removal, while the other element in its place restores the crystal's order.", "notes_on_the_results": {"doubts": ["At this strain the bare N-terminated face is metastable. "]}}, "in_the_perfect_crystal": [{"form": "in place of Si", "r²SCAN": {"site_without_the_guest": {"neighbours": "5 Si at a mean 2.66 Å and 5 Ti at a mean 2.67 Å", "Voronoi_volume_A3": 13.9}, "guest_to_neighbours_A": {"Ti": [2.47, 2.48, 2.66, 2.66, 2.74], "Si": [2.63, 2.64, 2.71, 2.92, 2.92, 3.22, 3.22, 3.24, 3.25]}, "guest_Voronoi_volume_A3": 14.2, "largest_move_of_the_host_A": 0.13, "guest_Bader_charge_e": -1.15}}], "at_the_interface": [{"form": "in place of Si, 2.6 Å from the plane", "such_places_per_nm2": 0.73, "r²SCAN": {"site_without_the_guest": {"neighbours": "4 Ti at a mean 2.62 Å and 6 Si at a mean 2.81 Å", "Voronoi_volume_A3": 15.0}, "guest_off_that_site_A": 0.31, "guest_to_neighbours_A": {"Ti": [2.38, 2.43, 2.45, 2.59], "Si": [2.86, 2.96, 3.03, 3.05, 3.08, 3.14, 3.3, 3.37, 3.5]}, "guest_Voronoi_volume_A3": 15.8, "largest_move_of_the_host_A": 0.36, "guest_Bader_charge_e": -1.22, "segregation_energy_eV": -0.7}}, {"form": "in place of Si, 2.6 Å from the plane", "such_places_per_nm2": 0.73, "r²SCAN": {"site_without_the_guest": {"neighbours": "5 Si at a mean 2.63 Å and 3 Ti at a mean 2.60 Å", "Voronoi_volume_A3": 15.9}, "guest_off_that_site_A": 0.47, "guest_to_neighbours_A": {"Si": [2.25], "Ti": [2.46, 2.51, 2.52]}, "guest_Voronoi_volume_A3": 17.1, "largest_move_of_the_host_A": 1.54, "guest_Bader_charge_e": -1.25, "segregation_energy_eV": -0.68}}, {"form": "in place of Si, 2.8 Å from the plane", "such_places_per_nm2": 0.73, "r²SCAN": {"site_without_the_guest": {"neighbours": "4 Ti at a mean 2.60 Å, 5 Si at a mean 2.75 Å and 2 N at a mean 3.73 Å", "Voronoi_volume_A3": 15.5}, "guest_off_that_site_A": 0.35, "guest_to_neighbours_A": {"Ti": [2.44, 2.45, 2.47, 2.56], "Si": [2.47, 2.94, 3.04, 3.05], "N": [3.2, 3.92]}, "guest_Voronoi_volume_A3": 15.8, "largest_move_of_the_host_A": 0.22, "guest_Bader_charge_e": -1.2, "segregation_energy_eV": -0.65}}, {"form": "in place of Si, 2.5 Å from the plane", "such_places_per_nm2": 0.73, "r²SCAN": {"site_without_the_guest": {"neighbours": "4 Ti at a mean 2.69 Å, 7 Si at a mean 2.83 Å and 3 N at a mean 3.78 Å", "Voronoi_volume_A3": 15.3}, "guest_off_that_site_A": 0.77, "guest_to_neighbours_A": {"Si": [2.31, 2.89], "Ti": [2.38, 2.45, 2.58, 2.76]}, "guest_Voronoi_volume_A3": 16.3, "largest_move_of_the_host_A": 0.8, "guest_Bader_charge_e": -1.3, "segregation_energy_eV": -0.63}}, {"form": "off its site, 2.4 Å from the plane, with one Si site left empty 2.0 Å away", "such_places_per_nm2": 0.73, "r²SCAN": {"site_without_the_guest": {"neighbours": "4 Si at a mean 2.46 Å and 3 Ti at a mean 2.64 Å", "Voronoi_volume_A3": 14.4}, "guest_off_that_site_A": 1.98, "guest_to_neighbours_A": {"Ti": [2.42, 2.46, 2.47, 2.87], "Si": [2.5, 2.88, 2.93, 3.08], "N": [3.28, 3.46, 3.66]}, "guest_Voronoi_volume_A3": 16.6, "largest_move_of_the_host_A": 1.62, "guest_Bader_charge_e": -1.2, "segregation_energy_eV": -0.57}}, {"form": "in place of Si, 2.6 Å from the plane", "such_places_per_nm2": 0.73, "r²SCAN": {"site_without_the_guest": {"neighbours": "3 Si at a mean 2.48 Å, 5 Ti at a mean 2.71 Å and 1 N at a mean 3.29 Å", "Voronoi_volume_A3": 15.0}, "guest_to_neighbours_A": {"Si": [2.41, 2.83, 3.01], "Ti": [2.51, 2.58, 2.64, 2.7, 2.84], "N": [3.18]}, "guest_Voronoi_volume_A3": 16.2, "largest_move_of_the_host_A": 0.73, "guest_Bader_charge_e": -1.25, "segregation_energy_eV": -0.45}}, {"form": "in place of Si, 2.4 Å from the plane (the roomiest site)", "such_places_per_nm2": 0.73, "r²SCAN": {"site_without_the_guest": {"neighbours": "5 Si at a mean 2.61 Å and 4 Ti at a mean 2.95 Å", "Voronoi_volume_A3": 16.6}, "guest_off_that_site_A": 1.02, "guest_to_neighbours_A": {"Si": [2.32, 2.4, 2.69], "Ti": [2.36, 2.46]}, "guest_Voronoi_volume_A3": 16.1, "largest_move_of_the_host_A": 0.86, "guest_Bader_charge_e": -1.3, "segregation_energy_eV": 0.06}}, {"form": "in place of Si, 1.3 Å from the plane (the tightest site)", "such_places_per_nm2": 0.73, "r²SCAN": {"site_without_the_guest": {"neighbours": "2 N at a mean 1.79 Å", "Voronoi_volume_A3": 11.6}, "guest_off_that_site_A": 1.4, "guest_to_neighbours_A": {"Si": [2.14, 2.26], "N": [2.3], "Ti": [2.36, 2.43]}, "guest_Voronoi_volume_A3": 14.2, "largest_move_of_the_host_A": 0.62, "guest_Bader_charge_e": -1.39, "segregation_energy_eV": 0.66}}], "lowest_form": {"segregation_energy_eV": {"r²SCAN": -0.7, "PBEsol": -0.45, "RPBE": -0.61}, "agreement": "The methods agree on the sign. In r²SCAN, PBEsol and RPBE the interface binds the guest. They span 0.25 eV, or 36% of the largest."}, "cohesion": {"method": "The cell is parted between its two materials by 13 Å of vacuum, with a dipole correction, and relaxed. The change in the work of separation is the guest's energy on the faces less that in its lowest form at the interface (Rice and Wang's measure), so a positive one strengthens it and a negative one embrittles it. This is ideal brittle parting, with no plasticity, and it matters only as far as the guest gathers there. r²SCAN relaxed 3 of the potential's forms on the faces. The two materials stay joined at the cell's second interface.", "lab_check": "This sort missed its lab check, of the sign of a guest's effect on adhesion. With the guest in the lowest form that counted on either face, r²SCAN (in some cases r²SCAN+rVV10) had the right sign in 12 of 13 cases where it lowers a measured adhesion, and in 6 of 11 where it raises one (3 of 11 before we found values on oxides' faces unsound, and stopped counting them). With the guest kept on the wire's face those were 9 of 13 and 9 of 11. Most of the measurements are loose, and a bare face can be far more reactive than a real one.", "doubts": ["Some of these results are doubtful; see the notes after them."], "with_the_guest_on_the_face_of_the_wire": {"form": "in place of Si, 0.2 Å beyond the outermost plane of the face of TiSi2", "r²SCAN": {"site_without_the_guest": {"neighbours": "1 Si at a mean 2.31 Å and 3 Ti at a mean 2.56 Å"}, "guest_off_that_site_A": 0.33, "guest_to_neighbours_A": {"Ti": [2.38, 2.38, 2.47]}, "largest_move_of_the_host_A": 1.27, "guest_Bader_charge_e": -1.15, "change_in_work_function_eV": 0.07, "segregation_energy_eV": -2.86}, "change_in_work_of_separation_eV_per_guest": {"r²SCAN": -2.16, "PBEsol": -1.77, "RPBE": -2.17}, "at_this_coverage": {"r²SCAN": {"J_m2": -0.25, "percent_of_the_clean_work": -5.8}}, "agreement": "The methods agree on the sign. In r²SCAN, PBEsol and RPBE it lowers the work of this parting, which may not be the easiest. They span 0.40 eV, or 18% of the largest."}, "with_the_guest_on_the_face_of_the_other_material": "No form there counted, so there's no value, though that parting may be the easier one.", "notes_on_the_results": {"doubts": ["A form that counts on the faces moves three or more of the host's atoms by over 0.6 Å in this narrow cell, so its energy may depend on the coverage. ", "In r²SCAN and RPBE, on the faces, the cell without the guest is magnetic, which may be an artefact.", "The clean TiSi2 parts more easily within itself, so this isn't where the joint would break, and its own atoms may also gain by staying on the other face.", "So its faces are metastable, and the value of a guest that disturbs them is unsure by up to about 3.9 eV."]}}, "structure": {"about": "The lowest form at the interface, relaxed in r²SCAN, in Å, from the guest outwards. The interface is normal to z.", "cell": [[11.873, 4.132, 0.0], [2.315, 12.397, 0.0], [0.306, 0.094, 21.004]], "atoms": "S 0.00 0.00 0.00; Ti -1.46 -0.57 1.79; Ti 0.20 1.78 1.64; Ti 1.45 -0.96 1.73; Ti 0.05 -1.11 -2.34; Si 0.58 -2.79 -0.15; Si 2.24 1.89 -0.41; Si -0.08 1.55 -2.61; Si -2.68 -1.31 -0.63; Si 2.82 -1.12 -0.58; Si -2.16 2.28 0.17; Si 0.08 3.21 -0.77; N -0.03 -1.54 2.94; N -1.23 1.00 2.95; N 1.65 0.82 2.81; Si -2.27 0.32 -2.47; Si 2.42 0.37 -2.50; Ti 3.30 1.51 1.80; Ti 0.19 0.11 4.17; Si -3.91 1.18 1.32; N -2.87 -1.42 2.94; Si 2.33 -2.60 -2.59; Si -2.39 -2.65 -2.59; N 2.88 -1.82 2.89; N 0.32 3.40 2.89; Ti -2.35 2.96 -2.46; Si -0.11 -4.16 1.75; Si -2.27 -3.99 -0.44; Si 0.12 -3.85 -2.59; Ti 2.38 3.08 -2.57; Ti -3.09 -3.04 1.76; Si -1.17 -0.51 -4.57; Ti -0.98 4.40 1.70; Ti 4.40 -1.12 1.79; Si 4.87 0.39 -0.32; Si 2.46 -4.24 -0.36; Ti 1.21 0.95 -4.67; Ti -1.42 -2.30 4.16; Ti -2.73 0.25 4.15; Ti 1.39 -2.52 4.09; Ti -1.22 2.65 4.11; Ti 1.68 2.49 4.07; N -1.54 -3.96 2.83; Ti 2.97 -0.12 4.19; Si -5.09 0.40 -0.56; Si 1.24 -1.79 -4.68; Si -2.52 4.53 -0.45; Si 2.63 4.54 -0.32; N -4.15 1.22 3.03; N 1.14 -4.23 2.99; Si -1.14 2.35 -4.62; Si 0.16 4.58 -2.69; Ti 0.03 -5.29 -0.55; N -2.53 3.67 2.99; N 4.54 0.54 2.97; Ti -4.71 -1.17 -2.51; N 3.32 3.21 2.93; Ti 4.75 -1.14 -2.52; Si 4.81 -2.64 -0.39; Si -4.86 -2.65 -0.34; Si 4.70 1.58 -2.57; N -1.35 -0.64 5.42; Ti -4.78 2.92 -0.47; Ti 4.72 3.04 -0.49; Si -4.76 1.65 -2.65; N 1.49 -0.87 5.43; N 0.23 1.76 5.42; Si -5.47 -1.15 1.37; Ti -1.15 -3.23 -4.71; Si 3.52 -0.47 -4.69; Ti -3.50 0.90 -4.66; Si 4.08 4.18 1.66; Si 1.57 5.71 1.40; Si -3.49 -1.81 -4.70; Si 1.16 3.68 -4.78; Ti -2.31 -5.27 -2.58; N -0.11 -3.26 5.44; Ti -4.31 -2.13 4.16; N -2.65 1.94 5.45; Si 3.63 2.37 -4.74; N 3.10 1.53 5.42; Ti -4.01 2.88 4.18; Ti 4.20 -2.77 4.12; Ti -0.28 -4.95 4.25; Ti 0.41 5.02 4.16; N -5.71 -1.18 3.06; N -4.44 -3.87 3.01; Si -4.70 -3.89 -2.56; Ti 4.65 2.19 4.20; Si 1.18 -4.55 -4.82; Ti 3.59 -3.22 -4.74; Si 2.38 5.76 -2.69; N 1.92 5.77 3.09; Ti 0.00 -1.59 6.68; Ti -1.14 0.92 -6.71; Ti -1.26 1.01 6.69; N -2.95 -3.06 5.43; N -4.25 -0.45 5.41; Si 1.21 -0.45 -6.78; Si -3.56 3.64 -4.71; Ti 1.63 0.80 6.70; Si -2.41 -6.54 -0.34; N 2.74 -3.48 5.39; N -1.05 4.32 5.45; N 1.83 4.11 5.41; N 4.37 -1.10 5.42; Si 4.80 4.40 -2.69; Ti -1.21 5.09 -4.72; Si -1.10 -1.76 -6.75; Ti -3.04 -4.75 4.26; Ti -4.75 -5.28 -0.38; Ti 3.30 4.84 4.21; Si 1.26 2.29 -6.84; Si -4.55 -5.41 2.08; Ti -2.88 -1.40 6.68; Si 4.66 5.76 -0.68; Ti 2.88 -1.80 6.64; Si -3.61 -4.59 -4.71; Ti 0.35 3.38 6.72; Si -3.59 -0.51 -6.79; Si -1.09 -5.94 -4.79; Si -1.26 3.60 -6.70; N -3.33 -6.36 3.01; Ti 1.26 -3.16 -7.00; Ti 3.56 0.96 -6.89; N 4.87 5.53 2.58; Ti 3.58 5.09 -4.82; Si 3.61 -1.77 -6.79; N 0.12 0.08 7.94; Ti -4.15 1.23 6.67; Ti 1.25 -4.23 6.64; Ti -1.63 -4.00 6.72; Si -3.57 2.26 -6.84; Ti 3.24 3.16 6.65; Ti -2.53 3.61 6.74; N -1.74 -5.71 5.47; Ti 4.50 0.56 6.72; N 4.73 3.90 5.40; Ti -5.93 -3.21 -4.69; N -2.76 0.30 7.92; N -1.48 -2.33 7.92; N 1.38 -2.53 7.88; Ti -3.56 -3.21 -6.90; Si -1.22 -4.63 -6.91; Si 5.96 3.65 -4.74; N 2.99 -0.15 7.93; N -5.85 -2.85 5.44; N -1.15 2.67 7.97; N 1.73 2.44 7.95; Si -4.73 -6.65 -2.57; Si 3.53 3.69 -6.90; Ti -6.03 -4.48 4.21; Ti 1.13 5.04 -7.00; Si 0.09 0.21 -8.80; Ti 6.25 4.63 4.17; Ti -4.47 -3.78 6.69; N -4.59 -5.44 5.48; Ti 4.78 7.16 -2.74; Ti 1.95 5.80 6.67; Si 5.75 6.82 1.64; N -6.04 -6.16 2.94; N 3.46 6.50 5.41; Si -5.85 -1.80 -6.83; Si -0.07 -2.18 -9.00; Si -2.22 1.51 -8.89; N -4.36 -2.11 7.93; Ti -1.38 -0.68 9.18; Ti -0.07 2.99 -8.85; N -0.22 -4.96 7.93; Ti 1.49 -0.90 9.20; Ti -2.35 -1.04 -9.01; N 4.26 -2.75 7.89; N -4.05 2.90 7.95; Ti 0.18 1.73 9.24; Ti 2.41 -1.12 -9.03; N 4.60 2.23 7.92; N 0.46 5.05 7.96; Si 2.35 1.71 -9.03; Ti 6.09 2.96 6.65; Ti -4.78 -7.13 4.28; Si -5.88 -5.94 -4.72; Si -3.51 -5.87 -6.86; Ti 4.88 7.29 4.14; Ti -0.10 -3.31 9.15; N -3.09 -4.73 7.96; Ti -2.68 1.95 9.21; Ti 3.12 1.51 9.18; Ti -3.21 -6.40 6.72; N 3.35 4.82 7.88; Si -2.13 -3.61 -8.93; Ti 4.84 5.56 6.66; Si -2.42 3.90 -8.93; Si 6.00 6.46 -4.84; Ti -4.27 -0.43 9.14; Ti 2.76 -3.50 9.08; Si -4.64 0.19 -9.00; Ti -2.95 -3.06 9.19; Si 4.72 0.26 -8.97; Si 3.54 6.56 -6.93; Si -5.99 -4.61 -6.83; Ti 1.83 4.13 9.13; Ti -6.19 -7.92 1.78; Ti 4.37 -1.07 9.17; N 1.31 0.68 -10.16; Ti -1.06 4.35 9.24; N 0.00 -1.69 10.27; N 6.32 6.29 5.38; Ti 5.92 5.04 -6.95; Si 4.78 -2.24 -8.99; Si 2.40 -4.07 -9.33; Si -0.57 5.46 -8.93; Si 2.22 4.50 -9.23; N 6.42 7.89 2.91; Si -4.81 -2.65 -9.08; N -1.38 0.96 10.48; Ti -0.07 -5.21 -9.25; Ti 4.84 2.98 -9.06; N -2.88 -1.40 10.24; Ti -4.70 2.85 -9.21; N 2.88 -1.86 10.22; N 0.38 3.39 10.25; N -5.98 -4.51 7.93; Si -7.02 -7.99 -2.60; Ti -6.10 -6.17 6.69; Ti -1.69 -5.68 9.24; Ti 4.75 3.91 9.13; N 2.90 3.06 -10.19; N 6.22 4.63 7.89; Ti -5.87 -2.82 9.14; N 1.37 -4.23 10.33; N 4.51 0.58 10.33; N -1.53 -4.06 10.43; N -2.65 3.69 10.38; N -4.22 1.23 10.44; N -6.26 -7.84 5.44; Ti -4.82 -5.29 -9.07; Ti -4.59 -5.43 9.19; Si 4.63 5.80 -8.98; N -4.74 -7.10 7.96; Ti -5.91 -7.36 -6.93; Ti 3.50 6.48 9.11; N 4.97 7.23 7.86; N -4.47 -3.68 10.45; N 4.03 -4.36 10.40; Si 5.89 7.79 -6.98; N 2.10 5.71 10.41; Ti 6.46 7.94 6.63; N 6.12 2.98 10.22; N -3.19 -6.29 10.49; N 4.85 5.53 10.29; Ti 6.32 6.29 9.18; N -6.08 -6.13 10.39; Ti -6.26 -7.80 9.21"}, "run_times": ["relaxations with the learned potential PET-MAD, which propose the guest's sites, 3 runs (96 to 253 atoms): 54 to 909 s each on 16 vCPUs (Intel Xeon).", "r²SCAN relaxation, 2 runs (96 atoms): 71 to 152 s each on 8 vCPUs (AMD EPYC, Intel Xeon).", "r²SCAN single point, with a search for lower electronic states, in the DFT code, 2 runs (96 atoms): 318 to 828 s each on 8 vCPUs (AMD EPYC, Intel Xeon).", "PBEsol stresses of the perfect crystal, for its lattice, in the DFT code (6 atoms): 76 s on 16 vCPUs (AMD EPYC).", "PBEsol single point, with a search for lower electronic states, in the DFT code, 2 runs (96 atoms): 182 to 1,038 s each on 8 vCPUs (AMD EPYC, Intel Xeon).", "RPBE stresses of the perfect crystal, for its lattice, in the DFT code (6 atoms): 59 s on 16 vCPUs (AMD EPYC).", "RPBE single point, with a search for lower electronic states, in the DFT code, 2 runs (96 atoms): 148 to 357 s each on 8 vCPUs (AMD EPYC, Intel Xeon).", "r²SCAN relaxation, 8 runs (253 atoms): 21 to 52 s each on one H100.", "r²SCAN relaxation, 21 runs (253 atoms): 356 to 1,381 s each on 16 vCPUs (AMD EPYC, AMD EPYC 9755, Intel Xeon).", "r²SCAN single point, with a search for lower electronic states, in the DFT code (253 atoms): 1,067 s on 32 vCPUs (AMD EPYC).", "r²SCAN single point, with a search for lower electronic states, in the DFT code, 11 runs (253 atoms): 60 to 195 s each on one H100.", "PBEsol single point, with a search for lower electronic states, in the DFT code, 4 runs (253 atoms): 42 to 71 s each on one H100.", "PBEsol single point, with a search for lower electronic states, in the DFT code (253 atoms): 901 s on 32 vCPUs (Intel Xeon).", "RPBE single point, with a search for lower electronic states, in the DFT code, 4 runs (253 atoms): 38 to 85 s each on one H100.", "RPBE single point, with a search for lower electronic states, in the DFT code (253 atoms): 505 s on 32 vCPUs (AMD EPYC).", "r²SCAN single point, with a search for lower electronic states, in the DFT code, in which at least one calculation stopped for want of memory (253 atoms): 2,854 s on 32 vCPUs (Intel Xeon)."]}